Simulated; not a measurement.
{"subject": "Diffusion of one Ta adatom on bare cubic TaN(100), distorted", "series": ["Adatoms on bare cubic TaN(100), distorted, in which the adatom changes", "Ta adatoms on bare faces of compounds and semiconductors, in which the substrate changes"], "substrate": "The cell has Ta₄₈N₄₈ and one adatom, in 12.41 × 12.41 Å at 90°, and is 20.4 Å high. The slab was cut from the bulk crystal, with 3 atomic layers. The lowest is held at the bulk's places. The best arrangements from annealing with the learned potential PET-MAD-S were at most 0.01 eV lower in DFT. Its lattice constants are r²SCAN+rVV10's. Real cubic TaN has vacancies. This perfect, thin slab distorts, which in r²SCAN+rVV10 lifts one top N in four and lowers the energy by about 0.17 eV for each top Ta. That pattern is this cell's, not a measured one, and another functional or an adsorbate can change it. The clean slab was relaxed in each semilocal method, also from one random shake, which found nothing lower by over 0.02 eV.", "method": {"rev-vdW-DF2": "Plane-wave PAW in the DFT code, with a cutoff of 510 eV (the middle of a smooth one), 3 × 3 k-points centred on Γ, Gaussian smearing of 0.15 eV extrapolated to zero, and a dipole correction. Sites and saddles were run without spin, unless a test of each found a lower magnetic state. Each site and saddle is converged to 0.03 eV/Å on DFT's own forces, and each saddle's DFT curvature along its path is negative or nearly zero, unless a doubt says otherwise. Forces had an SCF tolerance of 1e-6 eV an atom, which is looser than the default. Each energy had the default, and the program's search for lower electronic states. In a magnetic slab that search keeps the order of the slab's moments.", "r²SCAN+rVV10": "Converged in the same way in the same cell, with a cutoff of 510 eV. Its points began at rev-vdW-DF2's, and it had no search of its own for other sites or paths.", "RPBE": "Converged in the same way in the same cell, with a cutoff of 510 eV. Its points began at rev-vdW-DF2's, and it had no search of its own for other sites or paths.", "search": "The learned potential PET-MAD-S v1.6.0, corrected to this case's 198 rev-vdW-DF2 points, proposed the structures. From 21 unlike places it found 26 sites and traced 61 paths between sites. Exchange with the surface's atoms isn't covered. Every energy here is DFT's, but which sites a saddle joins, and the stability of each point in other directions, rest on that corrected potential.", "left_out": "The energies have no zero-point or thermal part, and no spin–orbit coupling. The cell is neutral, and the surface has no defects but those named."}, "known_errors": ["Against 87 measured barriers on flat faces, mostly of metals, r²SCAN+rVV10's median error is 26% (0.08 eV), more often too high than too low, which misses our mark of 20%. Between cases that share an adatom or a substrate and differ by over 0.1 eV, it has the right order in 169 of 186 pairs, with a mean error of 47% of the mean difference. The measurements have errors too, and those of different laboratories sometimes differ severalfold. Only 9 of them aren't on metals (Ge(001), Si(001), TiO2(110), graphene), and there the median error is 31% (0.09 eV), or 26% in PBEsol.", "Against 26 measured adsorption energies of metal atoms, nearly all on metals, r²SCAN+rVV10's median error is 26% (0.53 eV; always guessing the measured median gives 15%), and it binds too strongly in 21. That misses our mark of 10%.", "A harder search from other starts, begun on another potential, was made for 19 random cases of this sort (4 slower ones, on the less symmetric faces above all, had not ended, and may do worse). It changed 1 of 18 barriers by over 0.03 eV (+0.12 eV), and 3 more had a value in only one of the searches. Rearranged structures are only met by chance, and it met one over 0.1 eV below the usual search's lowest in 4 of those cases. In one its lowest site was 0.1 eV (3%) lower.", "Thicker or wider slabs of this sort weren't tried with an adatom."], "meanings": "An adsorption energy is from the clean slab and the free atom, and is negative where the atom binds. A barrier for hopping is the highest saddle on the lowest route that was found from the adatom's lowest site to a copy of it, less that site's energy. A structure counts as rearranged, and not as a site, if an atom of the slab has left its place, or if the adatom lies over 2 Å below where it would touch the slab from above (by covalent radii).", "doubts": ["Some of these results are doubtful; see the notes after them."], "energies_eV": {"adsorption energy": {"rev-vdW-DF2": -5.85, "r²SCAN+rVV10": -6.026, "RPBE": -5.47}, "adsorption energy in the rearranged structure": {"rev-vdW-DF2": -6.318}}, "not_found": ["rev-vdW-DF2 has no barrier for hopping in the easiest direction, as the paths that were tried lead down into a rearranged structure."], "agreement_between_methods": ["The adsorption energy spans 0.556 eV among these 3 methods, or 10% of their mean size.", "They agree on the sign of each energy that more than one of them gives."], "sites_and_saddles_in_rev-vdW-DF2": {"lowest site": {"nearest_neighbours_A": "1 N at 2.01, 1 N at 2.03, 1 Ta at 2.60, 1 Ta at 2.65", "height_over_the_clean_slab's_outermost_atom_A": 1.64, "most_displaced_atom_of_the_slab": "N, by 1.39 Å, with its neighbours 2 Ta at 2.03, 1 Ta at 2.19 Å", "adatom's_Bader_charge_e": 0.84, "adatom's_Hirshfeld_moment_muB": 0.0, "change_in_the_work_function_eV": -0.02, "atoms_around_the_adatom_A": "Ta 0.00 0.00 0.00; N -1.77 0.72 -0.60; N 1.73 -0.72 -0.77; Ta -0.39 1.49 -2.09; Ta -0.13 -1.75 -1.99; Ta 2.45 1.02 -1.88; N 1.30 2.92 -2.00; Ta -3.22 1.22 -1.92; Ta 2.84 -1.81 -2.08; N 1.28 -3.38 -1.81; N -1.88 3.10 -2.06"}, "other site 1": {"energy_over_the_lowest_site_eV": 0.076, "nearest_neighbours_A": "1 N at 1.96, 1 N at 1.97, 1 Ta at 2.63, 1 Ta at 2.67", "height_over_the_clean_slab's_outermost_atom_A": 1.61, "most_displaced_atom_of_the_slab": "N, by 1.39 Å, with its neighbours 1 Ta at 1.96, 1 Ta at 2.02, 1 Ta at 2.18 Å", "adatom's_Bader_charge_e": 0.93, "adatom's_Hirshfeld_moment_muB": 0.0, "change_in_the_work_function_eV": -0.06, "atoms_around_the_adatom_A": "Ta 0.00 0.00 0.00; N 1.00 1.59 -0.55; N 0.66 -1.68 -0.80; Ta 1.71 0.13 -2.00; Ta -1.61 0.33 -2.10; Ta -1.15 -2.65 -1.94; N -2.97 -1.34 -1.96; Ta 1.52 3.04 -1.85; Ta 1.70 -2.89 -2.04; N -3.04 1.89 -1.91; N 3.34 -1.34 -1.93"}, "other site 2": {"energy_over_the_lowest_site_eV": 0.13, "nearest_neighbours_A": "2 N at 2.05, 2 Ta at 2.58", "height_over_the_clean_slab's_outermost_atom_A": 1.54, "most_displaced_atom_of_the_slab": "N, by 1.18 Å, with its neighbours 1 Ta at 2.03, 1 Ta at 2.05, 1 Ta at 2.29, 1 Ta at 2.35 Å", "adatom's_Bader_charge_e": 0.8, "adatom's_Hirshfeld_moment_muB": 0.0, "change_in_the_work_function_eV": -0.06, "atoms_around_the_adatom_A": "Ta 0.00 0.00 0.00; N 0.57 1.84 -0.71; N -0.59 -1.83 -0.71; Ta 1.61 0.22 -2.00; Ta -1.63 -0.15 -1.99; Ta 1.20 -2.70 -1.83; Ta -1.30 2.87 -1.90; N 3.07 -1.49 -1.86; N -3.11 1.53 -1.90; Ta 1.53 3.12 -1.93; Ta -1.61 -3.08 -1.96; N -3.26 -1.59 -1.84; N 3.24 1.65 -1.90"}, "rearranged structure": {"energy_over_the_lowest_site_eV": -0.468, "nearest_neighbours_A": "1 N at 1.89, 2 Ta at 2.66, 2 Ta at 3.11", "height_over_the_clean_slab's_outermost_atom_A": 1.53, "most_displaced_atom_of_the_slab": "N, by 1.91 Å, with its neighbours 1 Ta at 1.89, 2 Ta at 2.06 Å", "adatom's_Bader_charge_e": 0.51, "adatom's_Hirshfeld_moment_muB": 0.0, "change_in_the_work_function_eV": -0.06, "atoms_around_the_adatom_A": "Ta 0.00 0.00 0.00; N -1.85 0.00 -0.39; Ta 0.93 1.57 -1.93; Ta 0.93 -1.57 -1.93; Ta -2.05 1.46 -1.82; Ta -2.05 -1.47 -1.82; N 2.60 0.00 -1.88; N -0.64 3.15 -1.74; N -0.64 -3.15 -1.74; Ta -0.68 0.00 -3.88"}}, "clean_surface": {"work_function_eV": {"rev-vdW-DF2": 3.69, "r²SCAN+rVV10": 3.33, "RPBE": 3.24}, "top_layer's_d_band_centre_from_the_Fermi_level_eV": {"rev-vdW-DF2": {"Ta": 0.46}}, "largest_Hirshfeld_moment_of_an_atom_muB": {"rev-vdW-DF2": 0.0, "r²SCAN+rVV10": 0.34, "RPBE": 0.0}}, "free_atom": {"moment_muB": {"rev-vdW-DF2": 3.0, "r²SCAN+rVV10": 3.0, "RPBE": 3.0}}, "notes_on_the_results": {"doubts": ["The search met a structure in which the atom has gone beneath the surface, or displaced or reacted with its atoms, and which is 0.47 eV lower in rev-vdW-DF2. So any barriers are those of a metastable adatom, and the barrier to that structure, which wasn't calculated, may be lower.", "At the lowest site an atom far from the adatom has moved by 0.4 Å, so its energy probably depends on the cell's size.", "At the rearranged structure an atom far from the adatom has moved by 0.4 Å, so its energy probably depends on the cell's size.", "The clean slab is magnetic in r²SCAN+rVV10 (up to 0.34 μB on an atom), but not in rev-vdW-DF2 and RPBE. That magnetism may be an error of the functional, which its values then carry."]}, "run_times": ["r²SCAN+rVV10 relaxation of a clean slab (96 atoms): 7,028 s on 16 vCPUs (AMD EPYC).", "rev-vdW-DF2 relaxation of a clean slab, 2 runs (96 atoms): 578 to 790 s each on 16 vCPUs (AMD EPYC).", "search for sites and paths on the learned potential PET-MAD-S v1.6.0 (97 atoms): 1,655 s on 8 vCPUs (AMD EPYC).", "rev-vdW-DF2 single points that steer the search in the DFT code, 25 runs (97 atoms): 121 to 462 s each on 16 vCPUs (AMD EPYC).", "search for sites and paths on the learned potential PET-MAD-S v1.6.0, corrected to the DFT points so far, 5 runs (97 atoms): 1,761 to 7,675 s each on 8 vCPUs (AMD EPYC, Intel Xeon).", "rev-vdW-DF2 points that settle a minimum, and its search for lower states, in the DFT code, 12 runs (97 atoms): 905 to 2,591 s each on 16 vCPUs (AMD EPYC).", "rev-vdW-DF2 points that settle a saddle, and its search for lower states, in the DFT code, 5 runs (97 atoms): 1,094 to 2,105 s each on 16 vCPUs (AMD EPYC).", "search for sites and paths on the learned potential PET-MAD-S v1.6.0, corrected to the DFT points so far, 4 runs (97 atoms): 4,694 to 5,846 s each on 16 vCPUs (AMD EPYC, Intel Xeon).", "rev-vdW-DF2 single point of a clean slab, with the search for lower states, in the DFT code (96 atoms): 542 s on 16 vCPUs (AMD EPYC).", "rev-vdW-DF2 states of a free atom in the DFT code (1 atoms): 44 s on 8 vCPUs (AMD EPYC).", "r²SCAN+rVV10 single point of a clean slab, with the search for lower states, in the DFT code (96 atoms): 1,114 s on 32 vCPUs (AMD EPYC).", "r²SCAN+rVV10 states of a free atom in the DFT code (1 atoms): 64 s on 8 vCPUs (AMD EPYC).", "r²SCAN+rVV10 points that settle a minimum, and its search for lower states, in the DFT code (97 atoms): 3,887 s on 32 vCPUs (AMD EPYC).", "RPBE relaxation of a clean slab, 2 runs (96 atoms): 728 to 980 s each on 16 vCPUs (AMD EPYC).", "RPBE single point of a clean slab, with the search for lower states, in the DFT code (96 atoms): 894 s on 16 vCPUs (AMD EPYC).", "RPBE states of a free atom in the DFT code (1 atoms): 22 s on 8 vCPUs (AMD EPYC).", "RPBE points that settle a minimum, and its search for lower states, in the DFT code (97 atoms): 1,973 s on 16 vCPUs (Intel Xeon)."]}